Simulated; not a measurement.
{"formula": "Tm2S3", "space_group": "P2_1/m", "property": "refractive index and optical absorption", "method": {"name": "r²SCAN by independent particles, moved to HSE06's gap, without excitons, local fields, phonons or spin–orbit coupling", "program": "our DFT code", "known_error": "We have no test with 4f electrons held in the core, and in our tests on 54 other crystals with direct gaps over 1.2 eV, it missed the refractive index measured below the gap by 3% on average."}, "notes": ["The 4f electrons of Tm are held in the core, so every transition from or to them is missing, and the real crystal can absorb light below these onsets.", "The onsets share the error of HSE06's gap. In our tests on six semiconductors with 4f electrons in the core, HSE06's gap was narrower than the measured one, mostly an edge of absorption, by 0.35 eV on average and by up to 0.6.", "The remaining notes are on the crystal's structure and ground state.", "A real form can lie above another if it is made at high pressure or temperature. DFT can also misrank two forms, as r²SCAN puts rutile above anatase, and hcp Co above bcc.", "Tm is calculated as trivalent, with its 4f electrons held in the core, so their moment and levels are left out. Its PAW file is pslibrary's, regenerated with an added f projector that was set by agreement with VASP.", "Tm's empty 4f level may really lie below the conduction band, and narrow the gap.", "The gap in r²SCAN is typically 20 to 30% too narrow, by our tests."], "caution": "Some of these results are doubtful; see the notes after them.", "structure": {"cell": {"a": 10.863, "b": 3.871, "c": 11.111, "beta": 108.89}, "sites": [["Tm", "2e", 0.0436, 0.25, 0.1903], ["Tm", "2e", 0.161, 0.25, 0.5835], ["Tm", "2e", 0.4325, 0.25, 0.3318], ["Tm", "2e", 0.6827, 0.25, 0.0031], ["S", "2e", 0.1103, 0.25, 0.9626], ["S", "2e", 0.3976, 0.25, 0.5633], ["S", "2e", 0.477, 0.25, 0.1133], ["S", "2e", 0.7455, 0.25, 0.7766], ["S", "2e", 0.8084, 0.25, 0.2507], ["S", "2e", 0.919, 0.25, 0.5983]], "relaxed_in": "r²SCAN", "starting_structure": "a measured one from the Crystallography Open Database"}, "values": {"refractive_index_at_long_wavelengths": 2.5, "electronic_permittivity": 6.25, "refractive_index_at_589_nm": 2.66, "refractive_index_at_589_nm_by_polarisation": {"along a": 2.64, "along b": 2.66, "perpendicular to the ab plane": 2.67}, "birefringence_at_long_wavelengths": 0.027, "birefringence_at_589_nm": 0.036, "abbe_number": null, "onset_of_direct_absorption_at_1_per_μm_eV": 2.6, "onset_above_band_gap_eV": 0.62, "onset_of_direct_absorption_at_10_per_μm_eV": 3.77, "direct_absorption_at_589_nm_per_μm": 0.019, "efficiency_of_an_ideal_solar_cell_0.5_μm_thick_by_direct_absorption_percent": 8.5}, "ground_state": {"method": "r²SCAN", "program": "our DFT code", "energy_above_hull_meV_per_atom": 20, "magnetic_order_without_4f_moments": "none"}, "notes_on_the_results": {"notes": ["Every transition is moved up by 0.48 eV, which makes the least direct gap 1.98 eV, as in HSE06. That is also its band gap.", "The transition across r²SCAN's least direct gap, at Γ, is forbidden or nearly so: its Kane energy 2|p|²/m is under 0.01 eV. The first transition at that point whose mean Kane energy is 1 eV or more lies 1.49 eV higher.", "Direct absorption that is under 1 per μm, but can still matter in a thick piece, begins at the least direct gap of 1.98 eV.", "Some polarisation reaches 1 per μm at 2.49 eV, and at 2.69 eV all of them do, a spread of 0.20 eV. The first polarisation lies at 13° from c and the last along b, 90° apart.", "Up to 9 eV, the mean ε₂, smoothed by 0.1 eV, has a peak of 9.1 at 6.3 eV.", "Light of 589 nm lies above the direct gap, so the index there is the real part of a complex one, which we haven't tested and which can change fast with the wavelength. The mean index rises by 0.1594 from 656 to 486 nm, for an Abbe number of 10.4, which doesn't count, since the crystal absorbs at or near those wavelengths.", "Sunlight (AM1.5G) offers 15.1 mA/cm² above the band gap of 1.98 eV, of which a film 500 nm thick on a mirror, with no reflection at its front, absorbs 5.6. With only the radiative loss of a perfect absorber with that gap, a film's efficiency would be 8.5%.", "The remaining notes are on the crystal's structure and ground state.", "The crystal lies 20 meV per atom above another structure of this formula, a measured one (COD 1537163) in space group Ia-3."]}, "run_times": {"this_property": ["Our DFT code, HSE06 single point with band energies (20 atoms, 48 k-points, bands at 2 k-points): 4.3 min on 32 vCPUs (AMD EPYC).", "Our DFT code, r²SCAN single point with independent-particle optics (20 atoms, 48 k-points, 203 bands, k·p interpolation between the k-points): 2.6 min on 4 vCPUs (AMD EPYC).", "Our DFT code, r²SCAN single point with independent-particle optics (20 atoms, 48 k-points, 1 k-point for the optics, 69 empty bands): 39 s on 4 vCPUs (AMD EPYC).", "Together these used 2.5 vCPU-hours."]}}